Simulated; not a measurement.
{"material": "amorphous Sc₀.₈Ca₀.₂O₁.₄ on In₂AsP", "family": "amorphous insulators on silicon, germanium and other cubic channels", "design": {"channel": "In2AsP", "host": "Sc", "guest": "Ca", "share": 0.2, "nitrogen": 0}, "what": "one cell of amorphous Sc₀.₈Ca₀.₂O₁.₄", "formula": "Ca9Sc36O63", "method": "Quenched from the melt with the learned potential PET-MAD, which also gave the vibrations, and relaxed with its cell in r²SCAN (our DFT code). The gap with vibrations is from one snapshot, so its difference from the gap at rest is noisy. A gap is at Γ. It passes over one filled level for every 20 anions, and up to as many empty ones that are spread over fewer than ten atoms. Our DFT code is version 0.2.0, and VASP is version 6.6.1, in our patched build r10. PET-MAD gives forces in two ways, as the gradient of its energy and by a quicker direct prediction, which needn't agree with it. This cell was quenched with the gradient, and the glasses in the method's own check against measurements with the direct forces. The optical permittivity is from r²SCAN in VASP.", "check_against_measurements": {"summary": "This method failed its check, against internal photoemission from one group on 12 channels and photoemission from seven groups on silicon. Between channels, a change in the insulator's conduction edge over the channel's valence edge was 0.68 eV off (root mean square), where 0.5 was allowed and predicting no change gives 0.70. A change of insulator was 0.69 eV off for electrons, against 0.64, and 0.87 for holes, against 0.92. Without silica, both were about twice as far off as predicting no change. Against internal photoemission, the conduction edges of insulators other than silica lay 0.5 eV too low on silicon, on average, and 0.5 eV too high on germanium. Barriers for holes were 0.7 eV too high on average, and Al₂O₃'s and HfO₂'s on silicon 0.9 to 2.3 eV too high. Nine of the alloy channels weren't compared, SiGe among them. The channel's gap, which the barrier for electrons subtracts, is unchecked, as are the density, the permittivity and the bonds.", "properties": {}}, "caveats": ["By our own rule, a cell is partly crystallised if its cations' strongest Bragg peak is over half a perfect crystal's. Glassy ones have 0.15 to 0.4 of it, and some lie between.", "The hybrid's gaps of these glasses can miss those of real films by about 2 eV either way. Silica's is 9.9 eV against a measured 8.9 (Afanas'ev and Stesmans, 2000)."], "quench_ps": 14.1, "partly_crystallised": false, "density_g_cm3": 3.511, "optical_permittivity_zz": 3.94, "gap_ev": {"r2scan": 4.422, "hse06": 5.573, "dielectric_dependent_pbe0": 6.368, "dielectric_dependent_pbe0_with_vibrations": 5.98}, "cations": {"Ca": {"anions_around": 6.0, "median_bond_angstrom": 2.397}, "Sc": {"anions_around": 5.611, "median_bond_angstrom": 2.095}}, "largest_force_left_ev_angstrom": 0.051, "structure_from_learned_potential": {"lattice_angstrom": [[11.268, 0.0, 0.0], [0.0, 11.268, 0.0], [0.0, 0.0, 11.268]], "sites_fractional": [["Sc", 0.0844, 0.4247, 0.0676], ["Ca", 0.5914, 0.1008, 0.6826], ["Sc", 0.2513, 0.2268, 0.435], ["O", 0.8639, 0.7946, 0.5115], ["Sc", 0.6538, 0.2558, 0.1019], ["O", 0.7761, 0.1974, 0.7846], ["Ca", 0.516, 0.6691, 0.1518], ["Sc", 0.3256, 0.9208, 0.8783], ["O", 0.1675, 0.0933, 0.5404], ["O", 0.6755, 0.871, 0.1249], ["O", 0.9925, 0.4722, 0.4763], ["Sc", 0.3504, 0.4073, 0.9069], ["O", 0.1919, 0.8538, 0.9843], ["O", 0.7488, 0.3541, 0.9781], ["O", 0.7759, 0.1431, 0.1486], ["O", 0.7072, 0.9253, 0.6673], ["Sc", 0.7863, 0.4834, 0.0986], ["O", 0.8212, 0.8278, 0.919], ["Ca", 0.3925, 0.3519, 0.6452], ["Sc", 0.9406, 0.8266, 0.3416], ["Ca", 0.0003, 0.9325, 0.9563], ["Sc", 0.8408, 0.236, 0.5895], ["O", 0.1799, 0.4663, 0.2332], ["O", 0.391, 0.5652, 0.003], ["Sc", 0.6754, 0.3446, 0.8105], ["O", 0.2423, 0.011, 0.752], ["O", 0.891, 0.6033, 0.993], ["Sc", 0.0111, 0.5919, 0.8504], ["Sc", 0.3491, 0.3917, 0.1818], ["O", 0.6271, 0.5282, 0.8], ["O", 0.5544, 0.0685, 0.3003], ["O", 0.1301, 0.5908, 0.9929], ["O", 0.0369, 0.114, 0.8722], ["O", 0.8761, 0.0004, 0.3391], ["O", 0.335, 0.9264, 0.2916], ["Sc", 0.8119, 0.7619, 0.0957], ["O", 0.448, 0.5109, 0.2592], ["Sc", 0.1125, 0.3874, 0.6903], ["O", 0.1095, 0.1949, 0.3352], ["Sc", 0.0341, 0.0682, 0.4233], ["Sc", 0.1541, 0.5027, 0.4081], ["O", 0.3176, 0.0804, 0.9894], ["O", 0.0968, 0.0597, 0.1103], ["O", 0.0872, 0.5802, 0.6799], ["O", 0.0987, 0.9137, 0.3469], ["Sc", 0.1591, 0.9111, 0.1731], ["Sc", 0.0675, 0.0634, 0.7011], ["O", 0.3756, 0.525, 0.7657], ["O", 0.5845, 0.6893, 0.5709], ["O", 0.47, 0.3085, 0.0374], ["O", 0.776, 0.5626, 0.477], ["Sc", 0.2268, 0.7844, 0.3872], ["Sc", 0.7099, 0.0086, 0.2353], ["O", 0.0613, 0.6808, 0.3976], ["O", 0.3671, 0.2581, 0.2946], ["O", 0.3871, 0.7768, 0.7685], ["O", 0.9995, 0.2533, 0.6877], ["O", 0.7032, 0.3832, 0.223], ["O", 0.4865, 0.9473, 0.5584], ["O", 0.4978, 0.9939, 0.8322], ["Sc", 0.4729, 0.6419, 0.8573], ["Sc", 0.1576, 0.1715, 0.9905], ["O", 0.8707, 0.2693, 0.412], ["O", 0.8196, 0.7021, 0.2705], ["Sc", 0.3153, 0.0062, 0.5934], ["Sc", 0.7781, 0.9851, 0.5075], ["Sc", 0.4647, 0.1544, 0.9271], ["O", 0.9792, 0.8288, 0.1479], ["O", 0.9373, 0.4559, 0.1988], ["O", 0.5283, 0.7277, 0.3438], ["O", 0.6793, 0.6264, 0.0513], ["O", 0.2912, 0.6161, 0.4539], ["O", 0.2197, 0.3782, 0.5278], ["Ca", 0.551, 0.2423, 0.4129], ["Sc", 0.9459, 0.6247, 0.5533], ["Sc", 0.7429, 0.645, 0.8778], ["Sc", 0.5483, 0.8292, 0.678], ["O", 0.0036, 0.9027, 0.7552], ["O", 0.0102, 0.4222, 0.8522], ["O", 0.6139, 0.7636, 0.8378], ["Sc", 0.8514, 0.4295, 0.3645], ["O", 0.2368, 0.3396, 0.0363], ["O", 0.2199, 0.7336, 0.1984], ["O", 0.4387, 0.8064, 0.0064], ["O", 0.6774, 0.896, 0.3885], ["O", 0.7489, 0.3808, 0.6499], ["Sc", 0.266, 0.6995, 0.0356], ["Ca", 0.3979, 0.0882, 0.1838], ["Ca", 0.0394, 0.637, 0.19], ["Sc", 0.4585, 0.5771, 0.417], ["O", 0.2617, 0.8442, 0.5425], ["O", 0.5276, 0.4413, 0.5159], ["O", 0.5704, 0.0828, 0.0443], ["O", 0.3982, 0.1758, 0.5398], ["O", 0.6958, 0.142, 0.5256], ["O", 0.9282, 0.0612, 0.5731], ["Sc", 0.8492, 0.8387, 0.7333], ["Ca", 0.9499, 0.2026, 0.2118], ["O", 0.5151, 0.2678, 0.7912], ["O", 0.2448, 0.3222, 0.7898], ["Ca", 0.2665, 0.6725, 0.651], ["Sc", 0.5883, 0.9014, 0.9681], ["Sc", 0.7031, 0.7222, 0.4169], ["Sc", 0.9273, 0.2566, 0.8657], ["Sc", 0.4954, 0.9121, 0.3827], ["Sc", 0.6562, 0.5234, 0.6091], ["O", 0.0061, 0.2739, 0.0348], ["O", 0.8623, 0.6546, 0.7351]]}, "structure_after_r2scan": {"lattice_angstrom": [[11.494, 0.169, 0.383], [0.169, 11.196, 0.083], [0.383, 0.083, 10.992]], "sites_fractional": [["Sc", 0.1071, 0.3545, 0.1843], ["Ca", 0.5516, 0.092, 0.6533], ["Sc", 0.259, 0.2415, 0.4227], ["O", 0.8621, 0.7982, 0.5167], ["Sc", 0.6731, 0.2309, 0.0812], ["O", 0.7864, 0.1882, 0.7906], ["Ca", 0.5366, 0.6666, 0.1498], ["Sc", 0.3224, 0.941, 0.8652], ["O", 0.1611, 0.1125, 0.5197], ["O", 0.6632, 0.8452, 0.1382], ["O", 0.0063, 0.4689, 0.5024], ["Sc", 0.2596, 0.4608, 0.9074], ["O", 0.1971, 0.8674, 0.9746], ["O", 0.7641, 0.3476, 0.9622], ["O", 0.7927, 0.0922, 0.0983], ["O", 0.6953, 0.9237, 0.6715], ["Sc", 0.8364, 0.4472, 0.0932], ["O", 0.791, 0.8289, 0.9261], ["Ca", 0.3779, 0.3444, 0.6568], ["Sc", 0.9442, 0.8285, 0.3403], ["Ca", 0.9332, 0.9835, 0.9704], ["Sc", 0.8384, 0.2144, 0.6042], ["O", 0.1992, 0.4827, 0.2505], ["O", 0.3923, 0.5575, 0.0049], ["Sc", 0.6722, 0.3278, 0.8049], ["O", 0.2425, 0.0261, 0.7356], ["O", 0.9172, 0.6059, 0.0111], ["Sc", 0.0131, 0.6043, 0.8473], ["Sc", 0.3877, 0.3943, 0.1538], ["O", 0.6287, 0.5129, 0.7987], ["O", 0.5619, 0.0617, 0.2946], ["O", 0.1593, 0.6047, 0.9518], ["O", 0.0342, 0.1314, 0.8708], ["O", 0.8694, 0.0058, 0.3306], ["O", 0.3414, 0.9415, 0.3488], ["Sc", 0.8142, 0.7426, 0.0998], ["O", 0.4676, 0.5048, 0.2564], ["Sc", 0.0897, 0.395, 0.6678], ["O", 0.1199, 0.2239, 0.3056], ["Sc", 0.0285, 0.0937, 0.4145], ["Sc", 0.1662, 0.5309, 0.4214], ["O", 0.3151, 0.094, 0.9844], ["O", 0.0755, 0.0804, 0.0991], ["O", 0.0918, 0.5978, 0.6692], ["O", 0.0916, 0.9316, 0.3312], ["Sc", 0.1244, 0.9166, 0.1415], ["Sc", 0.0648, 0.0631, 0.7], ["O", 0.3606, 0.5221, 0.7573], ["O", 0.5864, 0.683, 0.5888], ["O", 0.5081, 0.2963, 0.0438], ["O", 0.7875, 0.5612, 0.4875], ["Sc", 0.2178, 0.807, 0.3837], ["Sc", 0.712, 0.9865, 0.2301], ["O", 0.0595, 0.6879, 0.3983], ["O", 0.3788, 0.2598, 0.2794], ["O", 0.3825, 0.7693, 0.7938], ["O", 0.996, 0.2492, 0.6767], ["O", 0.7446, 0.3251, 0.2094], ["O", 0.4673, 0.9269, 0.5672], ["O", 0.4969, 0.986, 0.8304], ["Sc", 0.4728, 0.6105, 0.8447], ["Sc", 0.158, 0.1876, 0.9719], ["O", 0.9041, 0.2467, 0.4208], ["O", 0.8268, 0.7105, 0.2798], ["Sc", 0.3003, 0.003, 0.5583], ["Sc", 0.7787, 0.9837, 0.5067], ["Sc", 0.4699, 0.1574, 0.9288], ["O", 0.971, 0.8336, 0.1357], ["O", 0.9535, 0.4577, 0.2347], ["O", 0.5432, 0.7185, 0.3507], ["O", 0.7061, 0.5937, 0.0623], ["O", 0.2976, 0.6415, 0.4535], ["O", 0.2302, 0.3888, 0.5232], ["Ca", 0.5543, 0.2462, 0.3966], ["Sc", 0.9472, 0.6365, 0.5623], ["Sc", 0.7371, 0.6294, 0.8813], ["Sc", 0.5458, 0.827, 0.6975], ["O", 0.9846, 0.9184, 0.7774], ["O", 0.9759, 0.4413, 0.8165], ["O", 0.6028, 0.7402, 0.8544], ["Sc", 0.8804, 0.4194, 0.4003], ["O", 0.2423, 0.3376, 0.0513], ["O", 0.2151, 0.7543, 0.1916], ["O", 0.4391, 0.8199, 0.0405], ["O", 0.6802, 0.8929, 0.3986], ["O", 0.7479, 0.3673, 0.6381], ["Sc", 0.2897, 0.725, 0.0278], ["Ca", 0.4015, 0.0751, 0.1891], ["Ca", 0.0579, 0.6287, 0.1624], ["Sc", 0.4587, 0.5736, 0.4171], ["O", 0.2097, 0.8554, 0.5548], ["O", 0.5266, 0.4358, 0.5154], ["O", 0.5724, 0.0685, 0.0389], ["O", 0.3958, 0.1761, 0.5268], ["O", 0.6943, 0.1414, 0.5219], ["O", 0.9294, 0.0465, 0.5716], ["Sc", 0.8412, 0.8492, 0.7415], ["Ca", 0.9121, 0.1852, 0.2069], ["O", 0.519, 0.2525, 0.7768], ["O", 0.207, 0.334, 0.7972], ["Ca", 0.2613, 0.6932, 0.6607], ["Sc", 0.5905, 0.8951, 0.9747], ["Sc", 0.7094, 0.7186, 0.4268], ["Sc", 0.9246, 0.2757, 0.8655], ["Sc", 0.5055, 0.9005, 0.3891], ["Sc", 0.6506, 0.5115, 0.6057], ["O", 0.9926, 0.312, 0.0459], ["O", 0.8666, 0.6662, 0.7444]]}, "run_times": ["r²SCAN and HSE06 on the channel's crystal in our DFT code (8 atoms): 118 s on 16 vCPUs (AMD EPYC).", "melt and quench of the insulator on the channel with PET-MAD, 10 runs (256 atoms): 795 to 1,354 s each on 16 vCPUs (Intel Xeon).", "r²SCAN relaxation of the stack in our DFT code, 10 runs (256 atoms): 349 to 762 s each on 16 vCPUs (Intel Xeon).", "melt, quench and vibrations of the glass with PET-MAD, on its energy's gradient, 6 runs (108 atoms): 4,487 to 4,565 s each on 4 vCPUs (AMD EPYC).", "r²SCAN relaxation of the glass in our DFT code, 6 runs (108 atoms): 86 to 330 s each on 16 vCPUs (AMD EPYC).", "levels of the glass in our DFT code, once with HSE06 and twice with dielectric-dependent PBE0, 6 runs (108 atoms): 200 to 431 s each on 16 vCPUs (AMD EPYC, Intel Xeon)."]}